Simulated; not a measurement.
{"material": "amorphous Hf₇₆Sr₂₄ oxide", "family": "amorphous high-κ oxides", "design": {"base": "Hf", "second": "Sr", "second_percent": 24, "third": null, "third_percent": 0, "fourth": null, "fourth_percent": 0, "nitrogen": 0}, "nominal_atomic_percent": {"Hf": 27.54, "O": 63.77, "Sr": 8.7}, "method": "One cell of this glass, which learned potentials quenched from the melt and DFT then relaxed. One cell's values scatter about the glass's. Springs kept the hot anions from pairing. So fast a quench leaves more disorder than a real glass has, and the composition may really crystallise or unmix. VASP then calculated the cells in r²SCAN+rVV10 at one k-point, without spin. A cell counts as relaxed if no force is over 0.15 eV/Å. A learned potential proposes how the ions follow a strain or a field, and directions in which it slides are pinned. That can leave one cell's modulus a fifth too high. The moduli are Voigt's averages, an upper bound. Neighbours are counted within 1.32 times the cation's usual distance to its three nearest anions, and their means are over the cations. The mean bond length averages each kind of bond's median. The formation energy is from the elements' crystals and molecules, whose runs had their own cutoff and k-meshes, with no correction. The electrons' responses are plain r²SCAN's. The spectrum is of independent electrons on a finer mesh, with the empty bands raised by HSE06's shift. Tauc's line is fitted where α is 30,000 to 200,000 per cm, and no gap is given where it ends well below the cells' lowest transitions. The index is at 633 nm, from ε∞ in a finite field, with that spectrum's dispersion.", "check_against_measurements": {"summary": "Against measurements on dense films and bulk glasses of oxides and oxynitrides, this method's mean error, and its root-mean-square error in a change, were: density 1% low and 5% (45 cases); Young's modulus 18% low and 21% (29 cases); index 1% high and 3% (34 cases); dielectric constant κ 3% low and 37% (76 cases); Tauc gap 13% low and 23% (31 cases, and 1 with no value). Over amorphous materials of all sorts, they were 1% high and 2% for 50 bond lengths, and 1% high and 13% for 53 coordination numbers. No formation energy or thermal conductivity was compared.", "properties": {"density": {"bar": "met", "least_change_taken_as_resolved": "12%"}, "Young's modulus": {"bar": "missed, with an error in a change of 21% (23% among films), against a bar of 11% and 64% for predicting no change", "least_change_taken_as_resolved": "26%"}, "refractive index": {"bar": "missed, with an error in a change of 4.1% among films, against a bar of 3.5% and 19% for predicting no change", "least_change_taken_as_resolved": "7%"}, "dielectric constant κ": {"bar": "missed, with an error in a change of 37% (45% among films), against a bar of 15% and 90% for predicting no change", "least_change_taken_as_resolved": "57%"}, "Tauc gap": {"bar": "missed, with an error in a change of 23%, against a bar of 9% and 39% for predicting no change", "least_change_taken_as_resolved": "26%"}, "mean bond length": {"bar": "missed, with an error in a change of 2.7% among films, against a bar of 2% and 22% for predicting no change", "least_change_taken_as_resolved": "4%"}, "mean coordination number": {"bar": "missed, with an error in a change of 13% (15% among films), against a bar of 10% and 69% for predicting no change", "least_change_taken_as_resolved": "17%"}}}, "atoms_in_the_cell": {"Hf": 28, "O": 64, "Sr": 8}, "density_g_per_cm3": 8.369, "youngs_modulus_gpa": 135.156, "mean_coordination": 6.667, "mean_bond_length_angstrom": 2.24, "formation_energy_ev_per_atom": -3.661, "static_dielectric_constant": 18.758, "refractive_index": 2.019, "tauc_gap_ev": 5.532, "bulk_modulus_gpa": 106.395, "shear_modulus_gpa": 52.456, "electronic_dielectric_constant": 3.962, "hse06_gap_between_levels_at_gamma_ev": 5.449, "failures": [], "structure_from_the_learned_potential": {"cubic_cell_side_angstrom": 11.047, "positions_angstrom": {"Hf": [[9.092, 8.66, 9.865], [5.376, 4.816, 10.615], [9.325, 1.749, 6.262], [4.235, 10.43, 7.937], [6.403, 1.936, 1.407], [1.906, 9.33, 10.194], [0.759, 2.639, 4.244], [1.059, 3.316, 7.372], [5.877, 8.501, 10.121], [10.572, 5.866, 9.746], [4.448, 10.432, 1.552], [0.083, 8.552, 7.063], [7.499, 8.848, 2.386], [3.74, 1.415, 4.913], [6.683, 0.203, 4.214], [2.401, 4.626, 10.179], [10.909, 3.355, 0.553], [6.78, 0.58, 9.271], [6.875, 6.041, 8.04], [7.732, 9.16, 6.648], [5.796, 6.761, 4.718], [6.429, 3.512, 4.864], [2.517, 5.882, 4.836], [3.246, 1.52, 10.269], [2.901, 6.869, 7.771], [3.61, 7.293, 1.988], [10.063, 10.126, 4.508], [10.05, 0.412, 9.147]], "O": [[3.99, 7.118, 5.925], [5.995, 7.517, 2.8], [0.821, 5.187, 0.354], [6.372, 6.489, 10.158], [10.841, 1.596, 7.67], [8.394, 10.605, 10.081], [4.839, 1.253, 8.694], [8.081, 3.244, 6.003], [7.562, 8.543, 0.377], [0.297, 9.654, 3.128], [5.917, 5.017, 6.323], [1.495, 6.149, 9.129], [9.345, 4.529, 0.077], [2.102, 7.995, 0.568], [4.685, 0.299, 3.531], [2.241, 1.503, 3.433], [6.452, 10.823, 1.939], [2.659, 10.833, 0.473], [4.35, 8.42, 8.66], [2.357, 4.935, 6.769], [5.466, 10.484, 10.388], [0.015, 3.994, 9.058], [4.189, 5.896, 3.596], [10.349, 1.644, 10.692], [6.574, 9.247, 4.823], [6.307, 10.263, 7.724], [1.63, 4.403, 3.859], [8.878, 7.575, 2.855], [1.283, 7.198, 6.076], [2.012, 7.132, 3.335], [6.371, 4.243, 8.926], [9.562, 9.782, 7.958], [0.493, 10.108, 5.95], [4.42, 3.293, 4.513], [10.387, 1.14, 4.611], [6.11, 3.974, 1.254], [9.502, 8.421, 5.685], [1.826, 8.617, 8.249], [7.071, 2.166, 3.319], [3.61, 9.14, 2.764], [3.618, 10.803, 6.158], [7.185, 1.953, 10.681], [10.7, 3.534, 5.833], [8.482, 10.422, 3.236], [10.855, 2.783, 2.408], [10.276, 7.48, 8.587], [4.711, 8.468, 0.65], [4.497, 1.494, 1.038], [3.968, 5.574, 8.951], [8.719, 5.51, 8.11], [8.374, 1.283, 8.142], [8.307, 11.046, 5.733], [4.157, 3.339, 10.318], [2.387, 2.856, 8.806], [7.139, 7.198, 6.284], [11.037, 9.887, 10.284], [2.635, 10.985, 9.062], [2.104, 2.276, 5.936], [7.498, 8.129, 8.637], [7.114, 5.264, 4.031], [5.824, 1.499, 5.591], [3.667, 5.547, 0.629], [1.882, 2.745, 0.306], [9.794, 7.204, 0.013]], "Sr": [[8.563, 3.396, 9.193], [2.365, 9.25, 4.702], [0.121, 7.481, 1.964], [9.156, 5.643, 5.578], [3.452, 3.63, 2.285], [4.457, 3.476, 7.57], [0.609, 0.428, 1.66], [7.862, 5.794, 1.587]]}}, "structure_relaxed_by_dft": {"cubic_cell_side_angstrom": 11.008, "positions_angstrom": {"Hf": [[9.062, 8.639, 9.866], [5.359, 4.795, 10.571], [9.288, 1.75, 6.221], [4.195, 10.365, 7.901], [6.402, 1.923, 1.394], [1.875, 9.302, 10.191], [0.75, 2.627, 4.229], [1.058, 3.298, 7.351], [5.869, 8.493, 10.085], [10.53, 5.861, 9.718], [4.425, 10.395, 1.525], [0.106, 8.513, 7.047], [7.471, 8.823, 2.425], [3.718, 1.406, 4.897], [6.66, 0.215, 4.189], [2.383, 4.616, 10.148], [10.864, 3.354, 0.54], [6.726, 0.608, 9.205], [6.86, 6.037, 8.017], [7.731, 9.133, 6.655], [5.785, 6.754, 4.697], [6.409, 3.519, 4.843], [2.543, 5.833, 4.829], [3.235, 1.513, 10.233], [2.919, 6.848, 7.758], [3.657, 7.249, 1.999], [10.025, 10.069, 4.499], [9.983, 0.411, 9.108]], "O": [[3.992, 7.098, 5.904], [5.944, 7.46, 2.734], [0.812, 5.193, 0.37], [6.35, 6.476, 10.122], [10.779, 1.605, 7.649], [8.312, 10.57, 10.02], [4.8, 1.243, 8.633], [8.049, 3.252, 5.981], [7.534, 8.521, 0.403], [0.301, 9.581, 3.122], [5.897, 5.021, 6.29], [1.488, 6.131, 9.082], [9.293, 4.519, 0.072], [2.086, 7.963, 0.582], [4.677, 0.312, 3.507], [2.221, 1.483, 3.417], [6.432, 10.791, 1.924], [2.616, 10.799, 0.496], [4.377, 8.353, 8.594], [2.36, 4.903, 6.755], [5.403, 10.465, 10.339], [0.055, 3.97, 9.075], [4.208, 5.84, 3.592], [10.27, 1.64, 10.651], [6.585, 9.175, 4.715], [6.271, 10.208, 7.688], [1.616, 4.387, 3.831], [8.851, 7.542, 2.906], [1.28, 7.159, 6.056], [2.047, 7.093, 3.335], [6.362, 4.229, 8.879], [9.51, 9.747, 7.918], [0.486, 10.088, 5.946], [4.382, 3.303, 4.538], [10.345, 1.123, 4.575], [6.078, 3.954, 1.267], [9.484, 8.367, 5.679], [1.847, 8.599, 8.23], [7.065, 2.156, 3.316], [3.634, 9.101, 2.765], [3.605, 10.741, 6.115], [7.151, 1.971, 10.614], [10.654, 3.517, 5.812], [8.48, 10.418, 3.2], [10.797, 2.776, 2.401], [10.262, 7.494, 8.593], [4.668, 8.436, 0.618], [4.489, 1.497, 1.029], [3.963, 5.547, 8.935], [8.722, 5.524, 8.098], [8.317, 1.286, 8.081], [8.275, 10.988, 5.71], [4.139, 3.323, 10.287], [2.386, 2.817, 8.766], [7.12, 7.191, 6.267], [10.957, 9.859, 10.261], [2.618, 10.928, 9.044], [2.086, 2.248, 5.922], [7.487, 8.103, 8.611], [7.114, 5.263, 4.006], [5.803, 1.503, 5.581], [3.657, 5.533, 0.635], [1.861, 2.739, 0.296], [9.744, 7.169, 0.05]], "Sr": [[8.554, 3.39, 9.133], [2.343, 9.213, 4.658], [0.145, 7.379, 1.988], [9.139, 5.682, 5.515], [3.453, 3.602, 2.27], [4.445, 3.457, 7.526], [0.537, 0.419, 1.672], [7.821, 5.794, 1.565]]}}, "run_times": ["melt and quench on the learned potential PET-MAD-S 1.6 (with VASP's single points, to correct its pressure), 6 runs (99 to 102 atoms): 6,601 to 10,725 s each on 4 vCPUs (AMD EPYC).", "r²SCAN+rVV10 relaxation in VASP, 6 runs (99 to 102 atoms): 475 to 1,347 s each on 16 vCPUs (AMD EPYC, Intel Xeon).", "r²SCAN response to a field in VASP, 4 runs (100 to 102 atoms): 1,695 to 5,933 s each on 16 vCPUs (AMD EPYC, Intel Xeon).", "r²SCAN+rVV10 force constants in VASP, 4 runs (100 to 102 atoms): 887 to 1,777 s each on 16 vCPUs (AMD EPYC, Intel Xeon).", "r²SCAN+rVV10 elastic constants in VASP, 6 runs (99 to 102 atoms): 912 to 1,689 s each on 16 vCPUs (AMD EPYC, Intel Xeon).", "HSE06 levels in VASP, 4 runs (100 to 102 atoms): 332 to 746 s each on 16 vCPUs (AMD EPYC).", "r²SCAN optical spectrum in VASP, 4 runs (100 to 102 atoms): 621 to 1,108 s each on 16 vCPUs (AMD EPYC)."]}